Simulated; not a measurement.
{"formula": "YPTeS3", "space_group": "P-1", "property": "electric field gradients and quadrupole couplings", "method": {"name": "r²SCAN+rVV10", "program": "dft", "known_error": "In our tests on 74 crystals, 83 quadrupole couplings of various elements lay typically 10% from the measured ones, and within 25% four times in five, though small ones can be far off."}, "notes": ["The gradients are for atoms at rest. Vzz is the tensor's principal value of largest size. A coupling is the size of eQVzz/h, for the isotope's tabulated quadrupole moment Q (Stone, IAEA, INDC(NDS)-0833, 2021). A site's number counts its element's sites in the structure's order.", "Spin–orbit coupling is left out, which can move the gradients at and beside Te. In our tests it moved some heavy elements' by next to nothing, and Bi's in Bi₂Se₃ by over half.", "The remaining notes are on the crystal's structure and ground state.", "Without spin–orbit coupling, a narrow gap in r²SCAN+rVV10 of a compound of Sb, Te, Hg or Tl can be too wide as well as too narrow."], "structure": {"cell": {"a": 6.617, "b": 6.625, "c": 7.436, "alpha": 87.25, "beta": 86.16, "gamma": 80.77}, "sites": [["Y", "2i", 0.2035, 0.2022, 0.0548], ["P", "2i", 0.305, 0.7577, 0.8054], ["Te", "2i", 0.3974, 0.2755, 0.3997], ["S", "2i", 0.0886, 0.0142, 0.7557], ["S", "2i", 0.1291, 0.5269, 0.7919], ["S", "2i", 0.3881, 0.7768, 0.067]], "relaxed_in": "r²SCAN+rVV10", "starting_structure": "a calculated one from the Open Quantum Materials Database"}, "values": {"sites": {"Y": {"Vzz_1e21_V_per_m2": -2.11, "asymmetry": 0.52}, "P": {"Vzz_1e21_V_per_m2": -2.88, "asymmetry": 0.18}, "Te": {"Vzz_1e21_V_per_m2": 79.0, "asymmetry": 0.11}, "S1": {"Vzz_1e21_V_per_m2": 17.1, "asymmetry": 0.08, "Vzz_axis": "towards a neighbouring P", "isotope": "33S", "quadrupole_coupling_size_MHz": 28.7, "highest_NQR_line_MHz": 14.4}, "S2": {"Vzz_1e21_V_per_m2": 17.4, "asymmetry": 0.08, "Vzz_axis": "towards a neighbouring P", "isotope": "33S", "quadrupole_coupling_size_MHz": 29.2, "highest_NQR_line_MHz": 14.6}, "S3": {"Vzz_1e21_V_per_m2": 17.3, "asymmetry": 0.09, "Vzz_axis": "towards a neighbouring P", "isotope": "33S", "quadrupole_coupling_size_MHz": 29.1, "highest_NQR_line_MHz": 14.5}}}, "ground_state": {"method": "r²SCAN+rVV10", "program": "dft", "energy_above_hull_meV_per_atom": 104, "magnetic_order": "none"}, "notes_on_the_results": {"notes": ["By Löwdin's projections, S1's p orbital along the axis of Vzz holds 1.19 electrons, and the two across it 1.69 each on average; S2's p orbital along the axis of Vzz holds 1.20 electrons, and the two across it 1.70 each on average; S3's p orbital along the axis of Vzz holds 1.20 electrons, and the two across it 1.69 each on average. These counts move charge from anions to cations, so they compare only between sites with like neighbours, and to about 0.03 electron. In our tests such counts followed large changes of a gradient, but not always those of about 10%."]}, "run_times": {"this_property": ["r²SCAN+rVV10 single point with electric field gradients (12 atoms, 140 k-points): 8 s on 16 vCPUs (AMD EPYC).", "r²SCAN+rVV10 single point (12 atoms, 140 k-points): 14 s on 16 vCPUs (AMD EPYC).", "Together these used 5.9 vCPU-minutes."]}}